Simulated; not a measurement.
{"formula": "FeHf8Te6", "space_group": "Pmmn", "property": "magnetic moments under pressure", "method": {"name": "r²SCAN, from cells of slightly less and more volume with the shape and atoms relaxed, at 0 K", "program": "dft", "known_error": "In our tests of r²SCAN on three strongly magnetic metals, the net moment's fall with pressure was within 12% of the measured one in two of them, but three times too small in YFe₂, and in 29 crystals whose d ln m/d ln V was 1 or more, another meta-GGA found no magnetic order in half, and typically differed by a factor of two in the rest."}, "notes": ["The values leave out spin–orbit coupling.", "The remaining notes are on the crystal's structure and ground state.", "r²SCAN can give a metal moments that are too large, or that the real one lacks, and can choose the wrong order."], "values": {"log_moment_slope_with_log_volume": 3.06, "hydrostatic_bulk_modulus_GPa": 64.9}, "structure": {"origin_choice": 2, "cell": {"a": 3.764, "b": 25.982, "c": 7.675}, "sites": [["Fe", "2a", 0.25, 0.25, 0.203], ["Hf", "2a", 0.25, 0.25, 0.5481], ["Hf", "2b", 0.25, 0.75, 0.0678], ["Hf", "4e", 0.25, 0.1516, 0.9455], ["Hf", "4e", 0.25, 0.5522, 0.9393], ["Hf", "4e", 0.25, 0.6838, 0.7363], ["Te", "4e", 0.25, 0.0478, 0.783], ["Te", "4e", 0.25, 0.0948, 0.2988], ["Te", "4e", 0.25, 0.669, 0.3476]], "relaxed_in": "r²SCAN", "starting_structure": "a calculated one from the Materials Project"}, "ground_state": {"method": "r²SCAN", "program": "dft", "energy_above_hull_meV_per_atom": 24, "magnetic_order": "antiferromagnetic"}, "notes_on_the_results": {"notes": ["With 2% less and more volume (steps of 0.02 in ln V), and the shape and atoms relaxed, in the same magnetic order, the pressure changes by +1.36 and −1.23 GPa, which is a bulk modulus of 64.9 GPa. Each 1% of volume changes a by 0.35%, b by 0.26% and c by 0.39%.", "The integral of the spin density's size, which is 0.18 μB per atom, changes by −6.01% when squeezed and by +6.22% when stretched, so d ln m/d ln V is 3.06."]}, "run_times": {"this_property": ["r²SCAN relaxation in a fixed cell, 9 runs (60 atoms, 80 k-points, spin-polarised): from 12 min (3 steps) to 30 min (6 steps) on 32 vCPUs, summing to 3.5 h."]}}